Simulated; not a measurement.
{"formula": "Y2PdSi2", "space_group": "C2/m", "property": "electric field gradients and quadrupole couplings", "method": {"name": "r²SCAN", "program": "our DFT code", "known_error": "In our tests on 74 crystals, none a known magnet or with a U, 83 quadrupole couplings lay typically 10% from the measured ones, but small ones can be far off, and in four salts with nearly degenerate d orbitals Fe's Mössbauer splittings were mostly 1.6 to 3 times too large."}, "notes": ["The gradients are for atoms at rest. Vzz is the tensor's principal value of largest size. A coupling is the size of eQVzz/h, for the isotope's tabulated quadrupole moment Q (Stone, IAEA, INDC(NDS)-0833, 2021). A site's number counts its element's sites in the structure's order.", "The gradient at Pd is what is left of large parts that cancel. In our repeats of gradients over 0.3 × 10²¹ V/m² that passed our other checks, our DFT code's and VASP's sizes differed by over a quarter at 3 of 36 sites of Pd and 12 of 55 of Pt.", "The gradients are those of the magnetic state, whose order, uneven filling of the orbitals or slight distortion can give a site a gradient or an asymmetry that the structure's symmetry forbids. Where it makes a site's atoms differ, the largest is given. An NQR line leaves out the hyperfine field of that order, which would split it.", "The remaining notes are on the crystal's structure and ground state.", "r²SCAN can give a metal moments that are too large, or that the real one lacks, and can choose the wrong order."], "caution": "Some of these results are doubtful; see the notes after them.", "structure": {"cell": {"a": 10.5, "b": 4.253, "c": 10.155, "beta": 118.2}, "sites": [["Y", "4i", 0.0041, 0, 0.3239], ["Y", "4i", 0.188, 0, 0.1044], ["Pd", "4i", 0.2724, 0, 0.6403], ["Si", "4i", 0.3666, 0, 0.4374], ["Si", "4i", 0.4869, 0, 0.1154]], "relaxed_in": "r²SCAN", "starting_structure": "a calculated one from the Alexandria database"}, "values": {"sites": {"Y1": {"Vzz_1e21_V_per_m2": 1.58, "asymmetry": 0.28}, "Y2": {"Vzz_1e21_V_per_m2": -3.37, "asymmetry": 0.41}, "Pd": {"Vzz_1e21_V_per_m2": 5.77, "asymmetry": 0.0, "Vzz_axis": "at 89° to its shortest bond (to Si)", "isotope": "105Pd", "quadrupole_coupling_size_MHz": 92.1, "highest_NQR_line_MHz": 27.6}, "Si1": {"Vzz_1e21_V_per_m2": 2.56, "asymmetry": 0.64}, "Si2": {"Vzz_1e21_V_per_m2": 2.83, "asymmetry": 0.75}}}, "ground_state": {"method": "r²SCAN", "program": "our DFT code", "energy_above_hull_meV_per_atom": 5, "magnetic_order": "ferromagnetic"}, "notes_on_the_results": {"notes": ["By Löwdin's projections, Pd's d orbitals hold 9.25 electrons, and dxy + dx²−y² − (dxz + dyz)/2 − dz² is −0.03, with z along the axis of Vzz. These counts move charge from anions to cations, so they compare only between sites with like neighbours, and to about 0.03 electron. A positive imbalance makes Vzz more positive, but uneven p orbitals, which aren't counted, often outweigh it.", "At Y1, Y2, Si1 and Si2, a coarser mesh of k-points may change the gradient by up to a quarter, or by 0.04 × 10²¹ V/m² where it is small."]}, "run_times": {"this_property": ["Our DFT code, r²SCAN single point with electric field gradients, 2 runs (10 atoms, spin-polarised): 69 s (960 k-points) and 2.5 min (2,304 k-points) on 16 vCPUs (AMD EPYC).", "Our DFT code, r²SCAN single point (10 atoms, 512 k-points, spin-polarised): 52 s on 16 vCPUs (AMD EPYC).", "Together these used 72 vCPU-minutes."]}}